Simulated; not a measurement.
{"formula": "Cs2NpF6", "space_group": "P-3m1", "property": "magnetic ground state among collinear orders", "method": {"name": "r²SCAN", "program": "dft", "known_error": "On compounds of Ce, Yb and the actinides in our tests, it told rightly whether a magnet has a net moment or is an antiferromagnet in 29 of 41, and gave moments to 30 of 43 that have no magnetic order."}, "notes": ["The moments are spins alone, and a site's is that within a sphere whose radius is about 0.4 of its atom's shortest bond.", "The values with spin–orbit coupling rest on a further run, with no atom moved and the spins started along c. All the others leave it out. A small change in an actinide's spin doesn't show that the coupling matters little.", "A partly filled 5f shell has several states in r²SCAN, and a calculation can end in one that is up to 0.1 eV per atom above the lowest, with another gap and another ranking of the magnetic orders.", "The moments on neptunium are the spins alone, without the orbital moment, which opposes the spin and is usually as large or larger. The real moments on neptunium, and their order, may be quite different, or they may vanish.", "The fillings of the 5f orbitals in these states weren't compared, so some of the difference between them may not be a coupling of the spins.", "r²SCAN puts the filled 5f levels of neptunium too high and the empty ones too low, so the real gap may be much wider than r²SCAN's, as it was by 1.5 to 2 eV in our tests of three dioxides."], "caution": "Some of these results are doubtful; see the notes after them.", "values": {"magnetic_order": "antiferromagnetic", "kind_of_order_is_decided_in_this_method": true, "net_moment_μB_per_formula_unit": 0.0, "site_moments_μB": {"Np": [2.57, -2.57]}, "with_spin_orbit": {"sizes_of_spin_moments_μB": {"Np": 2.44}}, "without_it_on_the_same_k_points": {"sizes_of_spin_moments_μB": {"Np": 2.57}}, "list_of_orders_from_another_structure_or_filling": [{"order": "the ground state's order (spins opposed in all of the Np–Np pairs at 4.94 Å and 2/3 at 6.62 Å)", "energy_meV_per_magnetic_atom": -195}, {"order": "spins opposed in none of the Np–Np pairs at 4.94 Å and 2/3 at 6.62 Å", "energy_meV_per_magnetic_atom": -195}, {"order": "spins opposed in all of the Np–Np pairs at 4.94 Å and none at 6.62 Å", "energy_meV_per_magnetic_atom": -0.2}, {"order": "parallel spins", "energy_meV_per_magnetic_atom": 0}]}, "structure": {"cell": {"a": 6.619, "c": 4.943}, "sites": [["Cs", "2d", "1/3", "2/3", 0.2966], ["Np", "1a", 0, 0, 0], ["F", "6i", 0.1604, 0.8396, 0.7666]], "relaxed_in": "r²SCAN", "starting_structure": "a calculated one, made by putting other elements into a structure from the Materials Project or the Crystallography Open Database and relaxing it with the learned potential PET-OMat"}, "ground_state": {"method": "r²SCAN", "program": "dft", "energy_above_hull_meV_per_atom": 0}, "notes_on_the_results": {"notes": ["By their coarse meshes of k-points, the list's energies can be several meV off.", "The runs in the list of orders had another structure, spin state or filling of the orbitals than the ground state, so their energies don't measure the coupling of its spins.", "Spins are opposed in all of the Np–Np pairs at 4.94 Å and in 2/3 at 6.62 Å. The spins form alternating (011) layers, 3.7 Å apart.", "This is the lowest state found from 11 collinear starts. The list's distances and energies, per Np, are from rougher runs with fewer k-points, on one structure close to the final one. With the two compared states relaxed and with the full k-points, this state lies 195 meV per Np below parallel spins.", "Parallel spins gain 546 meV per Np on leaving the crystal's symmetry, under which the electrons share a degenerate level's orbitals equally. That comes from filling some of those orbitals rather than others, together with the distortion, and mostly from the filling if the atoms hardly move. The comparison of the orders allows for it.", "Spin–orbit coupling, which the search of orders leaves out, splits an f shell's levels by itself, so the real crystal may gain nothing by distorting."]}}